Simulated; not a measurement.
{"formula": "CaZn2N2", "space_group": "P-3m1", "property": "phonon spectrum", "method": {"name": "harmonic phonons by finite displacements in r²SCAN", "program": "The DFT code for the forces and phonopy 4.13 for the interpolation, with our own scripts for the force constants and sums", "known_error": "In our tests of r²SCAN on insulators without moments, the highest optical frequency at Γ, without any longitudinal shift, was typically 1.3% from the measured one (91 crystals) and the entropy at 298 K 1.2% (62), with nine in ten within about 6 and 4%, but one soft polar mode was 30% too low."}, "notes": ["The force constants are from frozen waves at 8 distinct wavevectors, on a superlattice that is at least 11 Å across.", "The LO–TO splitting is from Born charges and ε∞ found by perturbation theory with r²SCAN.", "The optical frequencies at Γ are without the shift of the longitudinal modes.", "The sums over the modes are given whether or not the crystal survives to each temperature, and leave out anharmonicity and thermal expansion.", "An instability between the calculated wavevectors could be missed, as could a weak one to a uniform strain.", "The Debye temperature is that of a Debye spectrum with the same mean frequency, and can lie far from the usual one, which rests on the sound waves.", "The dispersion's lines are in the reciprocal axes of the conventional cell, and run from Γ up to the wave that doubles the primitive cell. A point with * is interpolated, which is least sure for the lowest branches, and can make a real mode imaginary. At ζ = 0 the longitudinal modes have their shift for that direction.", "The remaining notes are on the crystal's structure and ground state.", "The gap in r²SCAN is typically 20 to 30% too narrow, by our tests."], "structure": {"cell": {"a": 3.44, "c": 5.977}, "sites": [["Ca", "1a", 0, 0, 0], ["Zn", "2d", "1/3", "2/3", 0.3617], ["N", "2d", "1/3", "2/3", 0.7387]], "relaxed_in": "r²SCAN", "starting_structure": "a calculated one from the Materials Project"}, "values": {"has_imaginary_modes": false, "highest_frequency_cm-1": 573, "optical_frequencies_at_gamma_cm-1": [154, 154, 183, 183, 201, 236, 318, 384, 384, 414, 414, 463], "highest_longitudinal_frequency_at_gamma_cm-1": 573, "frequencies_at_zone_boundary_cm-1": {"A": [93, 93, 113, 113, 148, 167, 193, 193, 289, 398, 398, 405, 405, 483, 494], "L": [100, 110, 149, 184, 186, 206, 232, 253, 286, 357, 366, 433, 458, 540, 553], "M": [120, 120, 134, 170, 178, 215, 234, 263, 311, 347, 372, 437, 453, 538, 556]}, "dispersion_cm-1": {"(ζ, 0, 0)": {"ζ = 0": [0, 0, 0, 154, 154, 183, 186, 201, 236, 318, 384, 414, 414, 463, 573], "ζ = 1/8*": [55, 56, 94, 155, 158, 182, 189, 219, 247, 303, 394, 422, 446, 455, 573], "ζ = 1/4": [95, 100, 135, 162, 166, 193, 201, 254, 266, 295, 415, 432, 437, 499, 570], "ζ = 3/8*": [114, 124, 128, 169, 174, 211, 222, 264, 295, 323, 400, 432, 449, 529, 563], "ζ = 1/2": [120, 120, 134, 170, 178, 215, 234, 263, 311, 347, 372, 437, 453, 538, 556]}, "(ζ, ζ, 0)": {"ζ = 0": [0, 0, 0, 154, 154, 183, 186, 201, 236, 318, 384, 414, 414, 463, 573], "ζ = 1/6*": [90, 126, 133, 154, 184, 202, 210, 261, 266, 299, 420, 431, 457, 503, 565], "ζ = 1/4": [104, 121, 122, 193, 201, 226, 236, 257, 284, 325, 380, 471, 493, 518, 553], "ζ = 1/3*": [107, 116, 116, 211, 226, 226, 235, 271, 271, 348, 348, 497, 517, 517, 542], "ζ = 1/2": [120, 120, 134, 170, 178, 215, 234, 263, 311, 347, 372, 437, 453, 538, 556]}, "(0, 0, ζ)": {"ζ = 0": [0, 0, 0, 154, 154, 183, 183, 201, 318, 384, 384, 414, 414, 463, 501], "ζ = 1/8*": [28, 28, 45, 150, 150, 185, 185, 199, 314, 386, 386, 414, 414, 465, 500], "ζ = 1/4*": [55, 55, 87, 139, 139, 189, 189, 194, 304, 389, 389, 411, 411, 472, 499], "ζ = 3/8*": [79, 79, 124, 124, 125, 182, 192, 192, 294, 394, 394, 408, 408, 479, 496], "ζ = 1/2": [93, 93, 113, 113, 148, 167, 193, 193, 289, 398, 398, 405, 405, 483, 494]}}, "density_of_states": {"bin_width_cm-1": 40, "percent_of_modes": [0, 1, 11, 10, 13, 12, 10, 5, 6, 5, 7, 7, 4, 9, 1]}, "mean_frequency_cm-1": 290, "mean_frequency_by_element_cm-1": {"Ca": 229, "Zn": 176, "N": 433}, "debye_temperature_of_the_mean_frequency_K": 556, "widest_gap_cm-1": 0, "zero_point_energy_meV_per_atom": 53.9, "vibrational_free_energy_meV_per_atom": {"50 K": 54, "100 K": 52, "200 K": 42, "298 K": 22, "600 K": -75, "1000 K": -261}, "vibrational_entropy_J_per_K_mol_atoms": {"50 K": 1.2, "100 K": 5.4, "200 K": 14.8, "298 K": 22.4, "600 K": 38.2, "1000 K": 50.5}, "isochoric_heat_capacity_J_per_K_mol_atoms": {"50 K": 3.2, "100 K": 9.6, "200 K": 17.4, "298 K": 20.8, "600 K": 23.7, "1000 K": 24.5}, "isochoric_specific_heat_at_298_K_J_per_g_K": 0.522, "mean_on_site_force_constant_N_per_m": {"Ca": 134, "Zn": 143, "N": 163}, "rms_displacement_along_one_axis_at_298_K_Å": {"Ca": 0.074, "Zn": 0.077, "N": 0.072}, "rms_displacement_along_one_axis_at_0_K_Å": {"Ca": 0.045, "Zn": 0.041, "N": 0.055}, "rms_displacement_by_axis_at_298_K_Å": {"Ca": {"c": 0.078, "perpendicular to c": 0.071}, "Zn": {"c": 0.078, "perpendicular to c": 0.076}, "N": {"c": 0.08, "perpendicular to c": 0.068}}}, "ground_state": {"method": "r²SCAN", "program": "dft", "energy_above_hull_meV_per_atom": 0, "magnetic_order": "none"}, "notes_on_the_results": {"notes": ["The zone's boundary is listed only where a wave doubles the cell. The softest mode there has 90% of its kinetic energy on Zn and 10% on N, and moves the atoms mostly perpendicular to c. Zn moves furthest.", "The spectrum has no gap wider than 6 cm⁻¹."]}, "run_times": {"this_property": ["r²SCAN single point, 16 runs: from 6 s (5 atoms, 576 k-points) to 4.2 min (20 atoms, 144 k-points) on 4 vCPUs, summing to 11 min.", "r²SCAN single point, 25 runs: from 7 s (10 atoms, 288 k-points) to 22 s (20 atoms, 144 k-points) on 16 vCPUs, summing to 6.1 min.", "r²SCAN DFPT permittivity and Born charges with their ground state (5 atoms, 450 k-points, further k-points of its own for the field's response): 35 s on 4 vCPUs (Intel Xeon 6975P-C).", "phonopy, phonon spectrum and thermal properties from given force constants (5 atoms): 2 s on 4 vCPUs (AMD EPYC).", "phonopy, phonon density of states from given force constants (5 atoms): 2 s on 4 vCPUs (Intel Xeon).", "phonopy, phonon dispersion from given force constants (5 atoms): 2 s on 4 vCPUs (AMD EPYC).", "Together these used 2.4 vCPU-hours."]}}